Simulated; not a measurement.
{"formula": "Mg2MnMoO6", "space_group": "P1", "property": "infrared spectrum", "method": {"name": "r²SCAN+U (U = 1.7 eV on Mn and 2.7 eV on Mo), from the harmonic vibrations at Γ and the Born charges, with those charges from Berry phases, and with the electronic permittivity in HSE06", "program": "dft", "known_error": "In our tests of r²SCAN on 200 measured infrared and Raman lines of 41 crystals, half of the frequencies were within 1.6% and nine in ten within 7%, soft ones worst, but no intensity was compared with a measurement; none of those tests was on a magnet."}, "notes": ["In our tests HSE06's electronic permittivity was 5% below the measured one in MnO, and 7 to 25% below PBEsol+U's in four oxides.", "By symmetry, the optical modes are 27A, seen in both Raman and infrared spectra.", "Only a few kinds of bond are examined in naming a mode's motion, so it may also stretch others.", "The lines are at their harmonic, transverse frequencies. Stability away from Γ wasn't calculated. Intensities are areas, averaged over directions and for a mole of the formula as it's written. A relative one has the largest as 100. Only the main shares of the kinetic energy are given.", "The remaining notes are on the crystal's structure and ground state.", "The gap in r²SCAN+U may be too narrow, but a U on Mo or W can also open a gap in a crystal that is really a metal.", "r²SCAN+U can choose the wrong magnetic order, or give one to a crystal that really has none."], "caution": "Some of these results are doubtful; see the notes after them.", "structure": {"cell": {"a": 5.067, "b": 5.109, "c": 5.426, "alpha": 117.69, "beta": 90.26, "gamma": 118.12}, "sites": [["Mg", "1a", 0, 0, 0], ["Mg", "1a", 0.4868, 0.0056, 0.5094], ["Mn", "1a", 0.2034, 0.4277, 0.633], ["Mo", "1a", 0.6992, 0.4152, 0.1282], ["O", "1a", 0.0787, 0.5165, 0.3435], ["O", "1a", 0.3003, 0.237, 0.8261], ["O", "1a", 0.4054, 0.2361, 0.3294], ["O", "1a", 0.6033, 0.949, 0.8453], ["O", "1a", 0.7729, 0.8578, 0.2989], ["O", "1a", 0.915, 0.5133, 0.8272]], "relaxed_in": "r²SCAN+U (U = 1.7 eV on Mn and 2.7 eV on Mo)", "starting_structure": "a calculated one from the Alexandria database"}, "values": {"infrared_active_lines": 27, "strongest_line_cm-1": 470, "its_intensity_km_per_mol": 1105, "total_intensity_km_per_mol": 11038, "highest_polar_longitudinal_frequency_cm-1": 815, "lines": [{"frequency_cm-1": 203, "symmetry": "A", "relative_intensity": 3, "raman_active": true, "kinetic_energy": "Mn 36%, Mg 34%, Mo 17%"}, {"frequency_cm-1": 215, "symmetry": "A", "relative_intensity": 35, "raman_active": true, "kinetic_energy": "Mn 34%, O 23%, Mg 23%"}, {"frequency_cm-1": 239, "symmetry": "A", "relative_intensity": 34, "raman_active": true, "kinetic_energy": "O 63%, Mo 15%"}, {"frequency_cm-1": 252, "symmetry": "A", "relative_intensity": 42, "raman_active": true, "kinetic_energy": "O 41%, Mg 26%, Mn 20%"}, {"frequency_cm-1": 271, "symmetry": "A", "relative_intensity": 3, "raman_active": true, "kinetic_energy": "O 30%, Mo 30%, Mg 24%"}, {"frequency_cm-1": 278, "symmetry": "A", "relative_intensity": 45, "raman_active": true, "kinetic_energy": "O 55%, Mg 28%"}, {"frequency_cm-1": 286, "symmetry": "A", "relative_intensity": 50, "raman_active": true, "kinetic_energy": "O 66%, Mo 16%"}, {"frequency_cm-1": 291, "symmetry": "A", "relative_intensity": 23, "raman_active": true, "kinetic_energy": "O 45%, Mg 40%"}, {"frequency_cm-1": 314, "symmetry": "A", "relative_intensity": 22, "raman_active": true, "kinetic_energy": "O 67%"}, {"frequency_cm-1": 320, "symmetry": "A", "relative_intensity": 13, "raman_active": true, "kinetic_energy": "Mg 60%, O 28%"}, {"frequency_cm-1": 329, "symmetry": "A", "relative_intensity": 20, "raman_active": true, "kinetic_energy": "O 45%, Mg 39%"}, {"frequency_cm-1": 366, "symmetry": "A", "relative_intensity": 18, "raman_active": true, "kinetic_energy": "O 39%, Mg 36%"}, {"frequency_cm-1": 374, "symmetry": "A", "relative_intensity": 26, "raman_active": true, "kinetic_energy": "O 58%, Mg 31%"}, {"frequency_cm-1": 384, "symmetry": "A", "relative_intensity": 6, "raman_active": true, "kinetic_energy": "O 45%, Mg 32%, Mn 15%"}, {"frequency_cm-1": 403, "symmetry": "A", "relative_intensity": 40, "raman_active": true, "kinetic_energy": "O 49%, Mg 46%"}, {"frequency_cm-1": 406, "symmetry": "A", "relative_intensity": 46, "raman_active": true, "kinetic_energy": "O 63%, Mg 36%"}, {"frequency_cm-1": 435, "symmetry": "A", "relative_intensity": 15, "raman_active": true, "kinetic_energy": "O 89%"}, {"frequency_cm-1": 455, "symmetry": "A", "relative_intensity": 76, "raman_active": true, "kinetic_energy": "O 83%"}, {"frequency_cm-1": 470, "symmetry": "A", "relative_intensity": 100, "raman_active": true, "kinetic_energy": "O 76%, Mg 21%"}, {"frequency_cm-1": 492, "symmetry": "A", "relative_intensity": 40, "raman_active": true, "kinetic_energy": "O 78%"}, {"frequency_cm-1": 510, "symmetry": "A", "relative_intensity": 80, "raman_active": true, "kinetic_energy": "O 90%"}, {"frequency_cm-1": 544, "symmetry": "A", "relative_intensity": 14, "raman_active": true, "kinetic_energy": "O 91%"}, {"frequency_cm-1": 551, "symmetry": "A", "relative_intensity": 73, "raman_active": true, "kinetic_energy": "O 96%", "motion": "stretches Mo–O and Mn–O"}, {"frequency_cm-1": 565, "symmetry": "A", "relative_intensity": 50, "raman_active": true, "kinetic_energy": "O 89%", "motion": "stretches Mn–O and Mo–O"}, {"frequency_cm-1": 600, "symmetry": "A", "relative_intensity": 43, "raman_active": true, "kinetic_energy": "O 92%"}, {"frequency_cm-1": 606, "symmetry": "A", "relative_intensity": 38, "raman_active": true, "kinetic_energy": "O 93%", "motion": "stretches Mo–O"}, {"frequency_cm-1": 727, "symmetry": "A", "relative_intensity": 42, "raman_active": true, "kinetic_energy": "O 96%", "motion": "stretches Mo–O"}]}, "ground_state": {"method": "r²SCAN+U", "program": "dft", "energy_above_hull_meV_per_atom": 50, "magnetic_order": "ferromagnetic"}, "notes_on_the_results": {"notes": ["The second strongest line, at 510 cm⁻¹, is 80% as strong as the strongest, so a small error could make them change places.", "The Born charges, as means over directions and each element's atoms, are 2.13 for Mg, 3.69 for Mn, 5.98 for Mo and −2.32 for O. A line's dipole needn't follow from the mean Born charges, since their principal values run from 2.67 to 4.34 for Mn and from −5.05 to −0.82 for O."]}, "run_times": {"this_property": ["r²SCAN+U finite-difference Γ-point phonons with their ground state (10 atoms, 392 k-points, spin-polarised): 19 min on 16 vCPUs (Intel Xeon).", "r²SCAN+U single point with Berry-phase polarisation, 61 runs (10 atoms, 448 k-points, spin-polarised): 23 to 49 s each on 16 vCPUs (Intel Xeon), summing to 34 min.", "HSE06 single point (10 atoms, 100 k-points, spin-polarised): 3.2 min on 16 vCPUs (Intel Xeon).", "HSE06 DFPT permittivity and Born charges with their ground state (10 atoms, 100 k-points, further k-points of its own for the field's response, spin-polarised): 7.2 min on 32 vCPUs (Intel Xeon).", "Together these used 19 vCPU-hours."]}}